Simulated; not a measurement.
{"formula": "K2Cu(CO3)2", "space_group": "Fdd2", "property": "phonon spectrum", "method": {"name": "harmonic phonons by finite displacements in r²SCAN", "program": "The DFT code for the forces and phonopy 4.13 for the interpolation, with our own scripts for the force constants and sums", "known_error": "In our tests of r²SCAN on magnetic insulators, mostly with a U, the highest optical frequency at Γ, without any longitudinal shift, was typically 1% from the measured one and at worst 35% (17 crystals), and the entropy, which lacks the spins' part, up to 22% too low (4)."}, "notes": ["The force constants are from frozen waves at 5 distinct wavevectors, on a superlattice that is at least 12 Å across.", "The LO–TO splitting is from Born charges and ε∞ found by perturbation theory with PBEsol+U, on the crystal as relaxed in PBEsol+U, with a U of 7 eV on Cu, so the longitudinal modes and the highest frequency are less sure than the rest.", "The optical frequencies at Γ are without the shift of the longitudinal modes.", "The sums over the modes are given whether or not the crystal survives to each temperature, and leave out anharmonicity, thermal expansion and the spins' part.", "An instability between the calculated wavevectors could be missed, as could a weak one to a uniform strain.", "The Debye temperature is that of a Debye spectrum with the same mean frequency, and can lie far from the usual one, which rests on the sound waves.", "The dispersion's lines are in the reciprocal axes of the conventional cell, and run from Γ up to the wave that doubles the primitive cell. A point with * is interpolated, which is least sure for the lowest branches, and can make a real mode imaginary. At ζ = 0 the longitudinal modes have their shift for that direction.", "Wavevectors q are in the reciprocal axes of the conventional cell. After ≡ comes the shortest equivalent one.", "The remaining notes are on the crystal's structure and ground state.", "r²SCAN can choose the wrong magnetic order, or give one to a crystal that really has none."], "caution": "The crystal's structure or ground state is in some doubt; see the notes after the results.", "structure": {"cell": {"a": 11.368, "b": 17.724, "c": 6.112}, "sites": [["K", "16b", 0.0801, 0.2003, 0], ["Cu", "8a", 0, 0, 0.3068], ["C", "16b", 0.0816, 0.1268, 0.5096], ["O", "16b", 0.0617, 0.0892, 0.6798], ["O", "16b", 0.0815, 0.0957, 0.3165], ["O", "16b", 0.1, 0.1997, 0.5151]], "relaxed_in": "r²SCAN", "starting_structure": "a measured one from the Crystallography Open Database"}, "values": {"has_imaginary_modes": false, "highest_frequency_cm-1": 1598, "optical_frequencies_at_gamma_cm-1": [56, 65, 76, 81, 83, 87, 104, 108, 116, 117, 126, 130, 131, 133, 146, 150, 150, 156, 159, 165, 169, 171, 176, 184, 187, 195, 201, 229, 230, 250, 274, 286, 287, 361, 377, 380, 395, 413, 418, 665, 672, 674, 674, 725, 730, 735, 739, 838, 839, 859, 861, 1062, 1065, 1068, 1071, 1298, 1313, 1320, 1422, 1514, 1520, 1544, 1548], "highest_longitudinal_frequency_at_gamma_cm-1": 1598, "frequencies_at_zone_boundary_cm-1": {"q = (0, 1, 0)": [35, 35, 55, 55, 73, 73, 83, 83, 98, 98, 121, 121, 126, 126, 132, 132, 143, 143, 150, 150, 155, 155, 161, 161, 168, 168, 182, 182, 208, 208, 215, 215, 264, 264, 297, 297, 368, 368, 397, 397, 425, 425, 667, 667, 675, 675, 731, 731, 735, 735, 839, 839, 861, 861, 1066, 1066, 1068, 1068, 1309, 1309, 1413, 1413, 1528, 1528, 1548, 1548], "q = (0, 0, 1) ≡ (1, 1, 0)": [41, 41, 65, 65, 65, 65, 83, 83, 94, 94, 102, 102, 125, 125, 144, 144, 149, 149, 153, 153, 159, 159, 159, 159, 179, 179, 184, 184, 195, 195, 214, 214, 262, 262, 301, 301, 380, 380, 382, 382, 417, 417, 668, 668, 674, 674, 732, 732, 733, 733, 851, 851, 853, 853, 1066, 1066, 1067, 1067, 1321, 1321, 1370, 1370, 1516, 1516, 1553, 1553], "q = (1, 0, 0)": [47, 47, 66, 66, 74, 74, 78, 78, 94, 94, 99, 99, 121, 121, 136, 136, 144, 144, 148, 148, 156, 156, 169, 169, 180, 180, 188, 188, 199, 199, 214, 214, 263, 263, 294, 294, 369, 369, 389, 389, 426, 426, 668, 668, 675, 675, 727, 727, 737, 737, 851, 851, 853, 853, 1064, 1064, 1070, 1070, 1306, 1306, 1376, 1376, 1523, 1523, 1546, 1546], "q = (1/2, 1/2, 1/2)": [53, 59, 66, 67, 75, 78, 86, 94, 103, 106, 110, 115, 119, 123, 125, 130, 135, 140, 146, 154, 156, 160, 164, 172, 178, 180, 184, 190, 196, 210, 215, 227, 257, 265, 293, 295, 365, 374, 381, 398, 416, 419, 667, 671, 675, 676, 726, 732, 732, 738, 839, 851, 851, 860, 1063, 1066, 1067, 1070, 1305, 1319, 1355, 1399, 1520, 1526, 1546, 1586]}, "dispersion_cm-1": {"(ζ, 0, 0)": {"ζ = 0": [0, 0, 0, 56, 65, 76, 81, 83, 87, 104, 108, 117, 121, 126, 130, 131, 133, 146, 150, 150, 156, 165, 169, 171, 173, 176, 187, 195, 200, 201, 229, 231, 250, 284, 286, 287, 362, 377, 380, 395, 413, 441, 665, 672, 674, 674, 725, 730, 735, 739, 838, 846, 859, 861, 1062, 1066, 1068, 1071, 1298, 1313, 1338, 1422, 1514, 1523, 1544, 1548], "ζ = 1/2*": [22, 43, 61, 61, 66, 73, 74, 83, 89, 96, 107, 112, 116, 120, 128, 132, 139, 149, 150, 153, 157, 161, 163, 172, 176, 182, 185, 191, 199, 201, 221, 224, 256, 271, 289, 295, 364, 375, 380, 396, 416, 437, 666, 670, 674, 675, 725, 729, 736, 739, 842, 848, 857, 858, 1063, 1065, 1068, 1070, 1301, 1311, 1348, 1408, 1520, 1523, 1542, 1549], "ζ = 1": [47, 47, 66, 66, 74, 74, 78, 78, 94, 94, 99, 99, 121, 121, 136, 136, 144, 144, 148, 148, 156, 156, 169, 169, 180, 180, 188, 188, 199, 199, 214, 214, 263, 263, 294, 294, 369, 369, 389, 389, 426, 426, 668, 668, 675, 675, 727, 727, 737, 737, 851, 851, 853, 853, 1064, 1064, 1070, 1070, 1306, 1306, 1376, 1376, 1523, 1523, 1546, 1546]}, "(0, ζ, 0)": {"ζ = 0": [0, 0, 0, 56, 65, 76, 81, 83, 87, 104, 108, 116, 117, 126, 130, 133, 134, 146, 150, 150, 156, 159, 167, 169, 171, 181, 184, 192, 195, 201, 229, 230, 260, 274, 286, 287, 361, 377, 390, 395, 418, 441, 665, 672, 674, 674, 725, 730, 735, 739, 838, 839, 860, 861, 1062, 1065, 1071, 1071, 1298, 1320, 1399, 1422, 1520, 1535, 1544, 1548], "ζ = 1/2*": [17, 29, 50, 59, 69, 75, 79, 82, 87, 103, 107, 118, 124, 130, 131, 132, 137, 146, 147, 150, 155, 159, 161, 169, 171, 179, 180, 191, 195, 203, 215, 233, 261, 269, 291, 292, 362, 375, 391, 403, 415, 437, 665, 670, 674, 675, 727, 731, 734, 738, 838, 839, 861, 861, 1063, 1066, 1069, 1071, 1301, 1317, 1403, 1420, 1522, 1533, 1546, 1548], "ζ = 1": [35, 35, 55, 55, 73, 73, 83, 83, 98, 98, 121, 121, 126, 126, 132, 132, 143, 143, 150, 150, 155, 155, 161, 161, 168, 168, 182, 182, 208, 208, 215, 215, 264, 264, 297, 297, 368, 368, 397, 397, 425, 425, 667, 667, 675, 675, 731, 731, 735, 735, 839, 839, 861, 861, 1066, 1066, 1068, 1068, 1309, 1309, 1413, 1413, 1528, 1528, 1548, 1548]}, "(0, 0, ζ)": {"ζ = 0": [0, 0, 0, 56, 65, 76, 81, 83, 91, 104, 108, 116, 117, 126, 131, 133, 134, 146, 150, 156, 159, 163, 165, 171, 171, 176, 184, 187, 201, 229, 230, 234, 250, 274, 286, 287, 361, 378, 380, 395, 413, 418, 665, 672, 674, 674, 725, 730, 735, 740, 839, 839, 859, 861, 1062, 1065, 1068, 1071, 1313, 1320, 1326, 1422, 1514, 1520, 1544, 1598], "ζ = 1/2*": [39, 48, 70, 73, 74, 78, 89, 89, 97, 105, 113, 114, 116, 119, 124, 138, 139, 140, 148, 157, 160, 165, 166, 166, 174, 181, 182, 186, 197, 216, 217, 225, 255, 270, 292, 293, 366, 376, 381, 391, 415, 418, 667, 673, 675, 675, 727, 730, 734, 738, 842, 843, 858, 858, 1064, 1064, 1067, 1071, 1314, 1325, 1328, 1407, 1518, 1531, 1536, 1594], "ζ = 1": [41, 41, 65, 65, 65, 65, 83, 83, 94, 94, 102, 102, 125, 125, 144, 144, 149, 149, 153, 153, 159, 159, 159, 159, 179, 179, 184, 184, 195, 195, 214, 214, 262, 262, 301, 301, 380, 380, 382, 382, 417, 417, 668, 668, 674, 674, 732, 732, 733, 733, 851, 851, 853, 853, 1066, 1066, 1067, 1067, 1321, 1321, 1370, 1370, 1516, 1516, 1553, 1553]}}, "density_of_states": {"bin_width_cm-1": 100, "percent_of_modes": [14, 30, 11, 6, 3, 0, 6, 6, 6, 0, 6, 0, 0, 5, 1, 6]}, "mean_frequency_cm-1": 493, "mean_frequency_by_element_cm-1": {"K": 130, "Cu": 210, "C": 989, "O": 496}, "debye_temperature_of_the_mean_frequency_K": 947, "widest_gap_cm-1": 227, "branch_groups": [{"branches": 32, "range_cm-1": [0, 235], "kinetic_energy_percent": {"O": 45, "K": 37, "Cu": 13}}, {"branches": 4, "range_cm-1": [250, 301], "kinetic_energy_percent": {"O": 75, "Cu": 14}}, {"branches": 4, "range_cm-1": [361, 406], "kinetic_energy_percent": {"O": 73, "Cu": 20}}, {"branches": 2, "range_cm-1": [413, 441], "kinetic_energy_percent": {"O": 64, "Cu": 28}}, {"branches": 4, "range_cm-1": [665, 676], "kinetic_energy_percent": {"O": 91}}, {"branches": 4, "range_cm-1": [725, 740], "kinetic_energy_percent": {"O": 93}}, {"branches": 4, "range_cm-1": [838, 861], "kinetic_energy_percent": {"C": 76, "O": 23}}, {"branches": 4, "range_cm-1": [1062, 1071], "kinetic_energy_percent": {"O": 98}}, {"branches": 4, "range_cm-1": [1298, 1422], "kinetic_energy_percent": {"C": 74, "O": 26}}, {"branches": 4, "range_cm-1": [1514, 1598], "kinetic_energy_percent": {"C": 70, "O": 30}}], "zero_point_energy_meV_per_atom": 91.8, "vibrational_free_energy_meV_per_atom": {"50 K": 91, "100 K": 89, "200 K": 77, "298 K": 58, "600 K": -33, "1000 K": -203}, "vibrational_entropy_J_per_K_mol_atoms": {"50 K": 2.4, "100 K": 7.3, "200 K": 15.6, "298 K": 21.7, "600 K": 35.0, "1000 K": 46.4}, "isochoric_heat_capacity_J_per_K_mol_atoms": {"50 K": 4.7, "100 K": 9.6, "200 K": 14.1, "298 K": 16.7, "600 K": 21.1, "1000 K": 23.2}, "isochoric_specific_heat_at_298_K_J_per_g_K": 0.702, "mean_on_site_force_constant_N_per_m": {"K": 44, "Cu": 236, "C": 867, "O": 385}, "rms_displacement_along_one_axis_at_298_K_Å": {"K": 0.139, "Cu": 0.108, "C": 0.122, "O": 0.148}, "rms_displacement_along_one_axis_at_0_K_Å": {"K": 0.062, "Cu": 0.045, "C": 0.058, "O": 0.07}, "rms_displacement_by_axis_at_298_K_Å": {"K": {"a": 0.139, "b": 0.128, "c": 0.151}, "Cu": {"a": 0.111, "b": 0.087, "c": 0.124}, "C": {"a": 0.104, "b": 0.092, "c": 0.158}, "O": {"a": 0.141, "b": 0.116, "c": 0.179}}}, "ground_state": {"method": "r²SCAN", "program": "dft", "energy_above_hull_meV_per_atom": 0, "magnetic_order": "ferromagnetic"}, "notes_on_the_results": {"notes": ["The zone's boundary is listed only where a wave doubles the cell. The softest mode there has 44% of its kinetic energy on O, 30% on K, 15% on Cu and 11% on C, and moves the atoms mostly along c.", "The forces are those of its calculated ferromagnetic order at 0 K.", "The remaining notes are on the crystal's structure and ground state.", "Without a U, the gap in r²SCAN of a compound with moments on an open d shell can be several times too narrow."]}, "run_times": {"this_property": ["r²SCAN single point, 152 runs (spin-polarised): from 18 s (22 atoms, 96 k-points) to 83 s (44 atoms, 48 k-points) on 16 vCPUs (AMD EPYC), summing to 2.3 h.", "PBEsol+U single point, 4 runs (22 atoms, spin-polarised): from 11 s (3×3×3 k-mesh, light settings) to 17 s (32 k-points) on 4 vCPUs (AMD EPYC), summing to 60 s.", "PBEsol+U single point (22 atoms, 144 k-points, spin-polarised): 18 s on 16 vCPUs (AMD EPYC).", "PBEsol+U search for the lowest filling of the orbitals, 2 runs (22 atoms, 12 k-points, spin-polarised, light settings): 16 to 59 s each on 4 vCPUs (AMD EPYC).", "PBEsol+U relaxation (22 atoms, 32 k-points, spin-polarised, 6 steps): 18 s on 16 vCPUs (AMD EPYC).", "PBEsol+U single point with band energies, 4 runs (22 atoms, 144 k-points, spin-polarised): from 19 s (bands at 9 k-points) to 35 s (bands at 46 k-points) on 16 vCPUs (AMD EPYC), summing to 94 s.", "PBEsol+U DFPT permittivity and Born charges with their ground state (22 atoms, 75 k-points, further k-points of its own for the field's response, spin-polarised): 52 s on 16 vCPUs (AMD EPYC).", "phonopy, phonon spectrum and thermal properties from given force constants (22 atoms): 10 s on 4 vCPUs (AMD EPYC).", "phonopy, phonon density of states from given force constants (22 atoms): 5 s on 4 vCPUs (AMD EPYC).", "phonopy, phonon dispersion from given force constants (22 atoms): 2 s on 4 vCPUs (AMD EPYC).", "Together these used 37 vCPU-hours."]}}